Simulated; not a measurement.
{"case": "Al in place of Si at the interface of NiSi(001) on Si(001)", "method": "The results below are calculated by density functional theory, and not measured. Each follows the name of its functional. The learned potential PET-MAD relaxed 300 starting structures. From its lowest, undistorted sites and displacements of the best, r²SCAN in our DFT code (PAW, 500 eV, Gaussian smearing of 0.1 eV) relaxed 31 to 0.02 eV/Å on a shifted 3×2 k-mesh, and gave the listed sites' values on 5×4. The slab has a dipole correction. Its two ends are held, at the distance that PET-MAD's relaxation or else the clean cell gave, unless r²SCAN's stress across it was over 0.3 GPa and so reset that. HSE06, also in our DFT code, ran on the whole cell at r²SCAN's structures. Its value is its difference from r²SCAN on 3×2, added to r²SCAN's. Taking that on 2×2 instead moves the energies and shifts that are given by up to 0.04 eV. For 1 of HSE06's sites our DFT code warned that a state with a gap or unpaired electrons might lie lower, which wasn't pursued. Band edges are the bulk crystal's in the same functional, placed in the cell by the potential at its atoms. For the lower density, only each region's lowest site, and any undistorted rival of a distorted one, were relaxed again by r²SCAN in a wider cell, with spin where they had it and values on 2×3. The meshes leave a change of under about 0.03 eV between the densities unresolved. A site has spin only where a moment is given. Nothing has spin–orbit coupling.", "check_against_measurements": "This method failed its check against measurements: r²SCAN missed 14 segregation and partition energies at silicides and germanides by 0.46 eV (root mean square), against 0.28 eV for guessing zero, though nearly all of those rest on one study each and about half weren't at equilibrium. Its shifts at the lowest site missed 22 measured changes in the effective barrier, mostly at unknown densities of dopant, by 0.26 eV, against 0.29 eV for guessing no change, and had the right sign for only 11 of the 15 that were 0.1 eV or more. No measurement tested the segregation energy from the semiconductor's interior, which site is lowest, the barriers themselves, or any value in HSE06 or at the lower density.", "numerical_checks": "In 24 cases at contacts, r²SCAN single points in VASP came within 0.08 eV of our DFT code's for one segregation energy each and any shift, and a finer k-mesh moved those by up to 0.04 eV. A longer search found no lower site for that energy but for a form of Se in Si that only a dense sheet can take. A slab thinner by a fifth moved four dopants' energies at one contact by up to 0.07 eV from the semiconductor's interior and 0.13 eV from the metal's.", "limits": "This is one ordered interface at 0 K, with one dopant atom in each cell. It has no steps, dislocations, vacancies, clusters or second phases, which can dominate a real sample, and nothing tests whether so much of the dopant would dissolve.", "interface": "Calculated figures here are r²SCAN's, unless another method is named. NiSi (MnP type, space group Pnma, with a = 5.11, b = 3.35 and c = 5.57 Å before straining) is laid with its (001) face on Si(001), and its [2 1 0] direction along the semiconductor's [0 1 0]. The semiconductor has r²SCAN's own lattice, and the contact is strained to fit it, by +1.3% along that direction and +2.7% across it, with a shear strain of 0.5%. That leaves it under a mean tension of 3.5 GPa, which a relaxed film lacks. That stress lowers a dopant's energy inside the contact by about 0.11 eV for each 5 Å³ that it adds, and does the opposite for one that shrinks the crystal. This orientation was picked because it fits a small cell, and needn't be the one in which a real film grows. The Si ends in a plane of 5 Si (a whole one has 6), with 1 bond between those atoms. The next plane has 1 Ni, and the one over it 6 Si. At the interface, 1 Si and 1 Ni lie off the contact's own sites, and are counted with it. The bonds from the semiconductor to the contact, up to 1.2 times the sum of the covalent radii, are 8 Si–Ni of 2.30 to 2.79 Å and 7 Si–Si of 2.32 to 2.61 Å. The slab has 30 Å of the semiconductor under 17 Å of the contact. The contact's far face is held on the strained crystal's sites, and is bare. Hydrogen closes every bond of the semiconductor's far face. The learned potential PET-MAD searched over where each crystal ends and how the two lie, with single atoms of Ni and Si added or removed, and r²SCAN relaxed 10 of its lowest structures. The lowest of those was taken. Short anneals with that potential then found no lower arrangement of the same atoms, and in r²SCAN another is only 0.07 eV higher. The search may have missed a lower structure, and kept only abrupt ones, so any mixing or further reaction of the two crystals is left out. The structure wasn't compared with a measured one.", "definitions": "The segregation energy is that of the cell with Al on the lowest site found at the interface, less that with it on the lowest found in one side's interior, both in place of Si. It is negative where the dopant prefers the interface, which reaches from about 3.4 Å under the boundary to 3.7 Å over it. The boundary is the height at which Si, below, meets NiSi. The energies in sites count from that lowest site at the interface. Every cell is neutral and has one dopant, so in an interior too the dopants form a sheet. Its carriers can pass to the other side, 1 to 2 nm away, so that reference isn't a bulk crystal's at a set Fermi level. The shift is the doped cell's barrier for electrons less the clean cell's, from the electrostatic potential at the deep atoms of each side, so that it includes any band bending in the first 1 to 2 nm. The barrier for holes changes by as much the other way. A barrier lies between the Fermi level and a band edge of bulk Si, and is negative where the Fermi level is in that band. Al was also tried in place of Ni or as an interstitial, with DFT only where the potential put that near the lowest. Sites that replace different atoms are compared at the chemical potentials that the crystals Si and NiSi set.", "warnings": ["In r²SCAN the fit leaves NiSi under a mean tension of 3.5 GPa, which can move a misfitting dopant's energy there by tenths of an eV from a relaxed film's.", "Some of these results are doubtful; see the notes after them."], "dopant_density_in_1e14_per_cm2": 1.12, "segregation_energy_eV": {"from the interior of Si": {"r2SCAN": -1.44, "HSE06": -1.69}, "from the interior of NiSi": {"r2SCAN": -0.11, "HSE06": -0.13}}, "electron_barrier_shift_eV": {"r2SCAN": -0.01, "HSE06": -0.01}, "lowest_site_at_the_interface": {"relaxed_in": "r2SCAN", "place": "the second atomic layer of NiSi", "sort": "in place of Si", "height_over_the_boundary_A": 1.3, "neighbours": "5 Ni at 2.37 to 2.52 Å", "replaces_atom": 169}, "partition_energy_eV": {"inside NiSi less inside Si": {"r2SCAN": -1.33, "HSE06": -1.56}}, "barriers_eV": {"r2SCAN": {"clean": {"for electrons": 0.67, "for holes": 0.11}, "doped": {"for electrons": 0.66, "for holes": 0.12}}, "HSE06": {"clean": {"for electrons": 0.9, "for holes": 0.25}, "doped": {"for electrons": 0.89, "for holes": 0.26}}}, "at_a_lower_density_in_r2SCAN": {"dopant_density_in_1e14_per_cm2": 0.56, "segregation_energy_eV": {"from the interior of Si": -1.49, "from the interior of NiSi": -0.11}, "electron_barrier_shift_eV": -0.01, "neighbours_at_the_interface": "5 Ni at 2.36 to 2.53 Å"}, "sites": [{"relaxed_in": "r2SCAN", "place": "the interior of Si", "sort": "in place of Si", "height_over_the_boundary_A": -13.6, "neighbours": "4 Si at 2.42 to 2.43 Å", "replaces_atom": 74, "counts_as_the_interface": false, "energy_eV": {"r2SCAN": 1.44, "HSE06": 1.69}, "raises_the_upper_ends_levels_against_the_lowers_by_eV": {"r2SCAN": -0.13}}, {"relaxed_in": "r2SCAN", "place": "the seventh atomic layer of Si", "sort": "in place of Si", "height_over_the_boundary_A": -8.1, "neighbours": "4 Si at 2.43 Å", "replaces_atom": 96, "counts_as_the_interface": false, "energy_eV": {"r2SCAN": 1.37}}, {"relaxed_in": "r2SCAN", "place": "the third atomic layer of Si", "sort": "in place of Si", "height_over_the_boundary_A": -2.5, "neighbours": "4 Si at 2.45 to 2.52 Å", "replaces_atom": 148, "counts_as_the_interface": true, "energy_eV": {"r2SCAN": 0.92, "HSE06": 1.04}, "electron_barrier_shift_eV": {"r2SCAN": 0.09, "HSE06": 0.19}}, {"relaxed_in": "r2SCAN", "place": "the first atomic layer of Si", "sort": "in place of Si", "height_over_the_boundary_A": 0.3, "neighbours": "2 Ni at 2.50 to 2.79 Å and 4 Si at 2.51 to 2.75 Å", "replaces_atom": 138, "counts_as_the_interface": true, "energy_eV": {"r2SCAN": 0.16}, "electron_barrier_shift_eV": {"r2SCAN": -0.01}}, {"relaxed_in": "r2SCAN", "place": "the second atomic layer of NiSi", "sort": "in place of Si", "height_over_the_boundary_A": 0.4, "neighbours": "3 Ni at 2.22 to 2.40 Å and 1 Si at 2.42 Å", "replaces_atom": 132, "moved_off_that_site_A": 1.1, "counts_as_the_interface": true, "energy_eV": {"r2SCAN": 0.06}, "electron_barrier_shift_eV": {"r2SCAN": -0.06}}, {"relaxed_in": "r2SCAN", "place": "the interface", "sort": "as an interstitial", "height_over_the_boundary_A": 0.9, "neighbours": "5 Ni at 2.40 to 2.76 Å and 3 Si at 2.49 to 2.55 Å", "counts_as_the_interface": true, "energy_eV": {"r2SCAN": 0.02}, "electron_barrier_shift_eV": {"r2SCAN": -0.08}}, {"relaxed_in": "r2SCAN", "place": "the second atomic layer of NiSi", "sort": "in place of Si", "height_over_the_boundary_A": 1.3, "neighbours": "5 Ni at 2.37 to 2.52 Å", "replaces_atom": 169, "counts_as_the_interface": true, "energy_eV": {"r2SCAN": 0.0, "HSE06": 0.0}, "electron_barrier_shift_eV": {"r2SCAN": -0.01, "HSE06": -0.01}}, {"relaxed_in": "r2SCAN", "place": "the second atomic layer of NiSi", "sort": "in place of Si", "height_over_the_boundary_A": 1.3, "neighbours": "5 Ni at 2.33 to 2.59 Å", "replaces_atom": 153, "largest_move_of_another_atom_A": 1.1, "counts_as_the_interface": true, "energy_eV": {"r2SCAN": 0.01, "HSE06": -0.13}, "electron_barrier_shift_eV": {"r2SCAN": -0.03, "HSE06": -0.06}}, {"relaxed_in": "r2SCAN", "place": "the fifth atomic layer of NiSi", "sort": "in place of Si", "height_over_the_boundary_A": 2.9, "neighbours": "6 Ni at 2.42 to 2.52 Å and 1 Si at 2.68 Å", "replaces_atom": 162, "counts_as_the_interface": true, "energy_eV": {"r2SCAN": 0.05}, "electron_barrier_shift_eV": {"r2SCAN": -0.02}}, {"relaxed_in": "r2SCAN", "place": "the interior of NiSi", "sort": "in place of Si", "height_over_the_boundary_A": 8.5, "neighbours": "6 Ni at 2.38 to 2.49 Å", "replaces_atom": 243, "counts_as_the_interface": false, "energy_eV": {"r2SCAN": 0.11, "HSE06": 0.13}}, {"relaxed_in": "r2SCAN", "place": "the interior of NiSi", "sort": "in place of Si", "height_over_the_boundary_A": 9.6, "neighbours": "6 Ni at 2.38 to 2.47 Å", "replaces_atom": 249, "counts_as_the_interface": false, "energy_eV": {"r2SCAN": 0.15}}], "change_in_an_electrons_potential_energy": {"about": "In r²SCAN, with the dopant on that lowest site: the median over the other atoms in slices of 4 Å, against the deep atoms of Si.", "height_over_the_boundary_A": [-29, -26, -22, -18, -14, -10, -5, -2, 2, 6, 10, 14, 16], "eV": [0.0, 0.0, 0.0, 0.0, 0.0, 0.0, 0.0, 0.0, 0.03, 0.02, 0.01, 0.01, 0.01]}, "structures": {"about": "Cartesian positions in Å, both relaxed in r²SCAN. The doped one has the lowest site at the interface, and began from PET-MAD's relaxed structure. Atoms count from 1.", "cell": [[3.8496, 7.6993, 0.0], [-7.6993, 7.6993, 0.0], [0.0, 0.0, 60.9708]], "boundary_z": 37.75, "held_atoms": [1, 2, 9, 10, 17, 18, 25, 26, 33, 34, 41, 42, 49, 50, 51, 52, 53, 54, 55, 56, 57, 58, 59, 60, 204, 205, 206, 207, 220, 221, 222, 223, 236, 237, 238, 239, 252, 253, 254, 255, 268, 269, 270, 271], "clean": ["Si 3.535 7.681 7.873", "Si 0.033 1.907 9.158", "Si -5.745 5.756 10.518", "Si -5.783 7.681 11.877", "Si -0.008 11.530 13.237", "Si -3.854 5.755 14.597", "Si 1.920 9.605 15.958", "Si -1.929 3.830 17.319", "Si -0.315 3.832 7.873", "Si 0.033 5.756 9.159", "Si -5.746 9.605 10.518", "Si 1.917 3.831 11.877", "Si -3.858 7.680 13.237", "Si -3.854 9.605 14.598", "Si -1.929 5.755 15.958", "Si -1.929 7.679 17.318", "Si -0.315 7.681 7.873", "Si 0.033 9.606 9.159", "Si 1.954 5.756 10.518", "Si 1.917 7.681 11.877", "Si -3.858 11.530 13.237", "Si -3.854 13.454 14.597", "Si -1.929 9.605 15.958", "Si -1.929 11.529 17.319", "Si -0.315 11.531 7.873", "Si -3.817 5.756 9.159", "Si -1.896 1.906 10.518", "Si -1.933 3.831 11.877", "Si 3.842 7.680 13.237", "Si -0.005 1.906 14.597", "Si -1.930 13.454 15.958", "Si -5.779 7.679 17.318", "Si -4.165 7.681 7.873", "Si -3.817 9.606 9.159", "Si -1.896 5.756 10.518", "Si -1.933 7.681 11.877", "Si -0.008 3.831 13.237", "Si -0.005 5.755 14.597", "Si -5.779 9.605 15.958", "Si -5.779 11.529 17.319", "Si -4.164 11.531 7.873", "Si -3.816 13.456 9.159", "Si -1.896 9.605 10.518", "Si -1.933 11.530 11.877", "Si -0.008 7.680 13.237", "Si -0.005 9.605 14.598", "Si 1.920 5.755 15.958", "Si 1.920 7.679 17.318", "H 2.062 7.680 7.670", "H -7.448 7.681 6.500", "H 0.252 3.832 6.500", "H -1.788 3.831 7.670", "H -1.788 7.683 7.670", "H 0.252 7.680 6.501", "H -1.788 11.531 7.670", "H -3.599 3.832 6.500", "H -5.638 7.681 7.670", "H -3.597 7.682 6.500", "H -5.637 11.531 7.671", "H -3.597 11.531 6.501", "Si -3.854 15.378 18.679", "Si -0.004 1.904 20.039", "Si -1.928 13.454 21.402", "Si -5.778 7.680 22.763", "Si -0.003 11.527 24.118", "Si -3.856 5.751 25.477", "Si 1.924 9.603 26.849", "Si -1.931 3.830 28.212", "Si -3.853 15.369 29.562", "Si -0.005 3.830 18.680", "Si -0.004 5.755 20.040", "Si -5.779 9.603 21.399", "Si -5.778 11.527 22.759", "Si -3.853 7.681 24.125", "Si -3.852 9.607 25.487", "Si -1.932 5.746 26.836", "Si -1.925 7.673 28.185", "Si -0.009 3.836 29.577", "Si -0.004 7.679 18.678", "Si -0.004 9.603 20.039", "Si 1.921 5.755 21.402", "Si 1.921 7.679 22.764", "Si -3.852 11.526 24.119", "Si -3.852 13.449 25.479", "Si -1.923 9.611 26.846", "Si -1.925 11.536 28.213", "Si -0.003 7.657 29.543", "Si -0.004 11.529 18.680", "Si -3.854 5.755 20.040", "Si 1.921 9.602 21.400", "Si -1.928 3.829 22.758", "Si -3.853 15.379 24.125", "Si -0.003 1.907 25.485", "Si -1.929 13.452 26.841", "Si -5.780 7.679 28.197", "Si -0.003 11.531 29.582", "Si -3.854 7.679 18.678", "Si -3.854 9.603 20.039", "Si -1.929 5.756 21.401", "Si -1.928 7.680 22.763", "Si -0.004 3.827 24.118", "Si -0.004 5.748 25.481", "Si -5.779 9.610 26.848", "Si -5.777 11.531 28.218", "Si -3.848 7.685 29.541", "Si -3.854 11.529 18.680", "Si -3.853 13.454 20.041", "Si -1.929 9.602 21.399", "Si -1.928 11.526 22.758", "Si -0.003 7.679 24.126", "Si 0.000 9.606 25.484", "Si 1.923 5.744 26.839", "Si 1.926 7.666 28.195", "Si -3.847 11.535 29.580", "Si -0.022 1.896 30.914", "Si -5.741 5.768 32.292", "Si -5.772 7.706 33.649", "Si 0.009 11.466 35.071", "Si -4.063 5.712 36.398", "Si -1.727 1.905 37.974", "Si -0.002 5.762 30.946", "Si -5.784 9.593 32.247", "Si -5.773 11.502 33.606", "Si -3.907 7.696 35.088", "Si -3.691 9.689 36.354", "Si -2.002 5.783 37.556", "Si -0.018 9.568 30.900", "Si 1.926 5.772 32.310", "Si 1.911 7.706 33.685", "Si -3.771 11.503 34.866", "Si -3.848 13.397 36.214", "Si -2.267 7.785 38.707", "Si -3.834 5.784 30.920", "Si 1.890 9.587 32.263", "Si -1.997 3.822 33.589", "Si 0.010 0.012 35.015", "Si 0.012 1.956 36.363", "Si -2.168 13.195 37.837", "Si -3.844 9.594 30.916", "Si -1.930 5.791 32.313", "Si -1.928 7.685 33.750", "Si -0.072 3.782 34.877", "Si -0.032 5.691 36.228", "Si -5.747 10.341 37.471", "Si -3.840 13.460 30.950", "Si -1.921 9.555 32.285", "Si -1.840 11.497 33.589", "Si 0.027 7.764 35.120", "Si 0.037 9.645 36.636", "Si 1.928 5.040 37.331", "Ni -5.861 9.662 39.691", "Ni 0.779 4.334 40.373", "Si -3.802 9.717 38.960", "Si -4.628 11.447 40.749", "Ni -2.969 8.458 42.410", "Ni -4.143 10.689 43.003", "Si -5.232 9.022 41.822", "Si 1.263 3.597 43.589", "Ni -0.466 6.515 39.768", "Ni -1.244 9.086 40.318", "Si 1.891 6.129 39.381", "Si 0.825 8.195 40.809", "Ni 2.346 5.218 42.394", "Ni 1.210 7.523 43.044", "Si 0.089 5.824 41.917", "Si -1.030 8.241 43.635", "Ni -2.566 11.567 39.612", "Ni -3.786 13.638 40.447", "Si -0.415 10.983 39.132", "Si -5.179 5.426 40.746", "Ni 0.052 9.830 42.382", "Ni -1.050 12.223 43.012", "Si -2.165 10.650 41.739", "Si -3.324 12.884 43.521", "Ni 2.879 8.185 39.696", "Ni -2.376 2.676 40.278", "Si -6.408 7.429 39.241", "Si -0.033 2.162 40.918", "Ni -6.016 6.835 42.350", "Ni 0.485 1.402 43.096", "Si 3.219 7.462 41.904", "Si -1.842 2.031 43.618", "Ni -3.042 5.229 39.689", "Ni -4.279 7.652 40.189", "Si -1.078 4.114 39.054", "Si -2.252 6.872 41.066", "Ni -0.762 3.649 42.432", "Ni -1.870 5.993 43.142", "Si -2.930 4.332 41.829", "Si -4.090 6.748 43.606", "Ni -1.899 9.864 37.856", "Ni -5.660 9.812 45.120", "Ni 0.883 4.401 45.786", "Si -3.396 9.184 44.576", "Si -4.540 11.441 46.317", "Ni -2.997 8.345 47.832", "Ni -5.662 9.812 50.557", "Ni 0.883 4.413 51.214", "Ni -4.153 10.652 48.504", "Si -3.394 9.131 50.017", "Si -5.266 9.025 47.302", "Si 1.271 3.621 49.037", "Si -4.553 11.446 51.802", "Ni -3.007 8.348 53.259", "Ni -4.162 10.658 53.937", "Si -5.272 9.029 52.725", "Si 1.272 3.640 54.471", "Ni -0.269 6.713 45.117", "Ni -1.424 9.052 45.796", "Si 1.985 6.023 44.569", "Si 0.834 8.346 46.332", "Ni 2.389 5.254 47.828", "Ni -0.272 6.728 50.559", "Ni -1.425 9.032 51.223", "Ni 1.233 7.555 48.509", "Si 1.997 6.041 50.020", "Si 0.123 5.926 47.297", "Si -1.034 8.247 49.049", "Si 0.834 8.366 51.802", "Ni 2.382 5.269 53.259", "Ni 1.227 7.579 53.937", "Si 0.117 5.949 52.725", "Si -1.038 8.259 54.471", "Ni -2.580 11.380 45.085", "Ni -3.731 13.657 45.746", "Si -0.329 10.685 44.543", "Si -1.472 12.988 46.323", "Ni 0.073 9.875 47.836", "Ni -2.580 11.353 50.559", "Ni -3.732 13.654 51.218", "Ni -1.078 12.191 48.509", "Si -0.315 10.665 50.019", "Si -2.190 10.575 47.287", "Si -3.342 12.871 49.044", "Si -1.473 12.986 51.803", "Ni 0.073 9.888 53.259", "Ni -1.082 12.198 53.937", "Si -2.192 10.569 52.725", "Si -3.347 12.879 54.471", "Ni 2.803 8.238 45.111", "Ni -2.222 2.855 45.793", "Si -6.454 7.588 44.573", "Si 0.059 2.181 46.320", "Ni -6.080 6.805 47.826", "Ni 2.806 8.269 50.560", "Ni -2.194 2.874 51.222", "Ni 0.459 1.401 48.505", "Si -6.474 7.587 50.016", "Si 3.204 7.461 47.295", "Si -1.810 2.081 49.048", "Si 0.065 2.207 51.802", "Ni -6.087 6.809 53.259", "Ni 0.458 1.419 53.937", "Si 3.197 7.489 52.725", "Si -1.807 2.100 54.471", "Ni -3.364 5.193 45.120", "Ni -4.494 7.520 45.782", "Si -1.099 4.472 44.618", "Si -2.240 6.822 46.326", "Ni -0.705 3.707 47.825", "Ni -3.352 5.193 50.558", "Ni -4.503 7.495 51.216", "Ni -1.845 6.022 48.505", "Si -1.086 4.501 50.016", "Si -2.967 4.398 47.293", "Si -4.109 6.712 49.042", "Si -2.245 6.828 51.801", "Ni -0.697 3.729 53.259", "Ni -1.852 6.039 53.937", "Si -2.962 4.410 52.725", "Si -4.117 6.719 54.471"], "doped": ["Si 3.535 7.681 7.854", "Si 0.033 1.907 9.140", "Si -5.746 5.756 10.500", "Si -5.787 7.681 11.860", "Si -0.013 11.529 13.220", "Si -3.862 5.755 14.581", "Si 1.912 9.604 15.943", "Si -1.941 3.830 17.304", "Si -0.315 3.832 7.854", "Si 0.033 5.756 9.140", "Si -5.747 9.605 10.500", "Si 1.913 3.831 11.859", "Si -3.863 7.680 13.220", "Si -3.862 9.605 14.581", "Si -1.938 5.754 15.942", "Si -1.941 7.679 17.303", "Si -0.315 7.681 7.855", "Si 0.033 9.606 9.140", "Si 1.953 5.756 10.499", "Si 1.912 7.680 11.859", "Si -3.863 11.529 13.220", "Si -3.862 13.454 14.581", "Si -1.938 9.604 15.943", "Si -1.941 11.529 17.304", "Si -0.315 11.531 7.855", "Si -3.817 5.756 9.140", "Si -1.897 1.906 10.500", "Si -1.937 3.831 11.859", "Si 3.836 7.680 13.220", "Si -0.012 1.905 14.581", "Si -1.938 13.453 15.942", "Si -5.790 7.679 17.303", "Si -4.165 7.681 7.854", "Si -3.817 9.606 9.140", "Si -1.897 5.756 10.500", "Si -1.937 7.680 11.859", "Si -0.013 3.830 13.220", "Si -0.012 5.755 14.581", "Si -5.788 9.604 15.943", "Si -5.790 11.529 17.304", "Si -4.164 11.531 7.855", "Si -3.816 13.456 9.140", "Si -1.897 9.605 10.499", "Si -1.937 11.530 11.859", "Si -0.013 7.680 13.220", "Si -0.012 9.605 14.581", "Si 1.912 5.754 15.942", "Si 1.909 7.679 17.303", "H 2.062 7.680 7.651", "H -7.448 7.681 6.481", "H 0.252 3.832 6.481", "H -1.788 3.831 7.651", "H -1.788 7.683 7.652", "H 0.252 7.680 6.482", "H -1.788 11.531 7.652", "H -3.599 3.832 6.481", "H -5.638 7.681 7.651", "H -3.597 7.682 6.482", "H -5.637 11.531 7.652", "H -3.597 11.531 6.482", "Si -3.866 15.377 18.664", "Si -0.019 1.903 20.025", "Si -1.944 13.453 21.389", "Si -5.797 7.679 22.751", "Si -0.023 11.525 24.106", "Si -3.878 5.749 25.466", "Si 1.901 9.603 26.839", "Si -1.957 3.830 28.203", "Si -3.879 15.366 29.552", "Si -0.017 3.829 18.666", "Si -0.019 5.754 20.027", "Si -5.794 9.601 21.386", "Si -5.796 11.526 22.747", "Si -3.872 7.680 24.113", "Si -3.874 9.606 25.476", "Si -1.955 5.745 26.825", "Si -1.951 7.672 28.176", "Si -0.035 3.835 29.567", "Si -0.016 7.678 18.664", "Si -0.019 9.602 20.025", "Si 1.905 5.754 21.388", "Si 1.903 7.678 22.751", "Si -3.872 11.524 24.107", "Si -3.874 13.447 25.468", "Si -1.946 9.609 26.836", "Si -1.950 11.534 28.204", "Si -0.028 7.656 29.532", "Si -0.017 11.528 18.666", "Si -3.869 5.754 20.027", "Si 1.905 9.601 21.387", "Si -1.947 3.828 22.746", "Si -3.873 15.377 24.113", "Si -0.026 1.906 25.473", "Si -1.952 13.449 26.830", "Si -5.807 7.676 28.186", "Si -0.029 11.531 29.575", "Si -3.866 7.678 18.664", "Si -3.869 9.602 20.025", "Si -1.944 5.754 21.388", "Si -1.947 7.678 22.751", "Si -0.023 3.826 24.106", "Si -0.026 5.747 25.469", "Si -5.802 9.607 26.837", "Si -5.803 11.528 28.207", "Si -3.876 7.682 29.531", "Si -3.866 11.528 18.666", "Si -3.868 13.453 20.027", "Si -1.944 9.601 21.386", "Si -1.947 11.525 22.746", "Si -0.023 7.677 24.114", "Si -0.022 9.605 25.473", "Si 1.900 5.742 26.828", "Si 1.901 7.665 28.184", "Si -3.875 11.532 29.569", "Si -0.049 1.895 30.903", "Si -5.778 5.767 32.286", "Si -5.819 7.707 33.644", "Si -0.022 11.454 35.047", "Si -4.106 5.706 36.357", "Si -1.776 1.902 38.014", "Si -0.030 5.762 30.937", "Si -5.816 9.593 32.241", "Si -5.803 11.500 33.604", "Si -3.947 7.698 35.065", "Si -3.751 9.677 36.347", "Si -2.049 5.761 37.517", "Si -0.043 9.566 30.892", "Si 1.896 5.769 32.305", "Si 1.889 7.701 33.682", "Si -3.802 11.497 34.864", "Si -3.867 13.388 36.223", "Si -2.311 7.742 38.701", "Si -3.867 5.785 30.915", "Si 1.866 9.582 32.255", "Si -2.023 3.821 33.576", "Si -0.026 0.015 35.037", "Si -0.035 1.974 36.385", "Si -2.173 13.163 37.837", "Si -3.876 9.590 30.907", "Si -1.959 5.792 32.303", "Si -1.960 7.687 33.740", "Si -0.105 3.782 34.876", "Si -0.053 5.690 36.228", "Si -5.780 10.337 37.488", "Si -3.872 13.456 30.939", "Si -1.951 9.552 32.271", "Si -1.878 11.492 33.576", "Si 0.000 7.755 35.109", "Si -0.023 9.633 36.615", "Si 1.902 5.037 37.342", "Ni -5.843 9.662 39.698", "Ni 0.777 4.341 40.358", "Si -3.788 9.726 38.995", "Si -4.615 11.460 40.747", "Ni -2.973 8.477 42.434", "Ni -4.129 10.703 43.006", "Si -5.230 9.035 41.840", "Si 1.276 3.599 43.595", "Ni -0.449 6.536 39.772", "Ni -1.343 9.037 40.330", "Si 1.897 6.145 39.382", "Si 0.808 8.233 40.780", "Ni 2.350 5.222 42.391", "Ni 1.217 7.528 43.036", "Si 0.098 5.827 41.917", "Si -1.017 8.246 43.632", "Ni -2.552 11.574 39.600", "Ni -3.774 13.642 40.436", "Al -0.311 10.949 39.051", "Si -5.150 5.431 40.724", "Ni 0.060 9.835 42.354", "Ni -1.029 12.225 42.994", "Si -2.160 10.665 41.719", "Si -3.310 12.890 43.515", "Ni 2.906 8.182 39.701", "Ni -2.239 2.670 40.320", "Si -6.382 7.428 39.239", "Si 0.014 2.154 40.937", "Ni -5.999 6.834 42.344", "Ni 0.488 1.401 43.105", "Si 3.228 7.457 41.904", "Si -1.839 2.033 43.615", "Ni -3.008 5.370 39.697", "Ni -4.270 7.665 40.219", "Si -1.111 4.165 39.049", "Si -2.208 6.918 41.104", "Ni -0.740 3.651 42.437", "Ni -1.860 5.984 43.146", "Si -2.910 4.334 41.787", "Si -4.080 6.747 43.607", "Ni -1.969 9.793 37.814", "Ni -5.652 9.813 45.123", "Ni 0.893 4.404 45.789", "Si -3.392 9.191 44.586", "Si -4.531 11.443 46.317", "Ni -2.990 8.347 47.831", "Ni -5.658 9.813 50.557", "Ni 0.886 4.414 51.213", "Ni -4.147 10.653 48.503", "Si -3.390 9.131 50.018", "Si -5.261 9.025 47.304", "Si 1.276 3.622 49.037", "Si -4.551 11.447 51.802", "Ni -3.007 8.349 53.259", "Ni -4.162 10.658 53.937", "Si -5.272 9.029 52.725", "Si 1.272 3.640 54.471", "Ni -0.264 6.714 45.114", "Ni -1.413 9.057 45.795", "Si 1.989 6.030 44.567", "Si 0.840 8.346 46.331", "Ni 2.395 5.256 47.827", "Ni -0.270 6.729 50.558", "Ni -1.422 9.033 51.224", "Ni 1.238 7.556 48.508", "Si 2.001 6.041 50.019", "Si 0.128 5.927 47.297", "Si -1.029 8.248 49.050", "Si 0.835 8.366 51.802", "Ni 2.382 5.269 53.259", "Ni 1.227 7.579 53.937", "Si 0.117 5.949 52.725", "Si -1.038 8.259 54.471", "Ni -2.570 11.384 45.082", "Ni -3.725 13.657 45.743", "Si -0.321 10.688 44.529", "Si -1.463 12.990 46.323", "Ni 0.079 9.876 47.838", "Ni -2.577 11.354 50.559", "Ni -3.728 13.655 51.219", "Ni -1.072 12.192 48.509", "Si -0.312 10.666 50.019", "Si -2.182 10.577 47.287", "Si -3.337 12.872 49.046", "Si -1.470 12.987 51.804", "Ni 0.073 9.888 53.259", "Ni -1.082 12.198 53.937", "Si -2.192 10.569 52.725", "Si -3.347 12.879 54.471", "Ni 2.809 8.240 45.110", "Ni -2.220 2.853 45.790", "Si -6.444 7.584 44.572", "Si 0.065 2.184 46.319", "Ni -6.076 6.806 47.826", "Ni 2.809 8.269 50.560", "Ni -2.192 2.874 51.223", "Ni 0.464 1.401 48.504", "Si -6.472 7.588 50.016", "Si 3.209 7.462 47.292", "Si -1.805 2.082 49.049", "Si 0.068 2.208 51.802", "Ni -6.087 6.809 53.259", "Ni 0.458 1.419 53.937", "Si 3.197 7.489 52.725", "Si -1.807 2.100 54.471", "Ni -3.353 5.193 45.120", "Ni -4.487 7.520 45.785", "Si -1.086 4.466 44.619", "Si -2.233 6.824 46.326", "Ni -0.700 3.707 47.826", "Ni -3.349 5.194 50.558", "Ni -4.502 7.496 51.215", "Ni -1.840 6.023 48.505", "Si -1.084 4.501 50.016", "Si -2.962 4.399 47.292", "Si -4.104 6.713 49.042", "Si -2.243 6.828 51.802", "Ni -0.697 3.729 53.259", "Ni -1.852 6.039 53.937", "Si -2.962 4.410 52.725", "Si -4.117 6.719 54.471"]}, "notes_on_the_results": {"warnings": ["HSE06 puts another of the sites 0.13 eV under r²SCAN's lowest, which the main values keep.", "On some of the other sites r²SCAN's Fermi level reaches a band edge, which limits their shifts."]}, "run_times": ["r²SCAN relaxation in our DFT code, 33 runs (271 to 272 atoms): 428 to 1,104 s each on 16 vCPUs (AMD EPYC).", "search of the dopant's sites with the learned potential PET-MAD (271 atoms): 1,751 s on 16 vCPUs (AMD EPYC).", "r²SCAN single point in our DFT code, 14 runs (2 to 271 atoms): 3 to 336 s each on 16 vCPUs (AMD EPYC).", "r²SCAN single point in our DFT code, 19 runs (271 to 542 atoms): 267 to 973 s each on 32 vCPUs (AMD EPYC).", "HSE06 single point in our DFT code, 6 runs (271 atoms): 389 to 1,146 s each on 60 vCPUs (AMD EPYC, Intel Xeon).", "HSE06 single point in our DFT code, 6 runs (271 atoms): 434 to 577 s each on 32 vCPUs (AMD EPYC).", "r²SCAN relaxation in our DFT code, 4 runs (542 atoms): 759 to 896 s each on 60 vCPUs (AMD EPYC, Intel Xeon).", "r²SCAN band edges of a bulk crystal in our DFT code, 2 runs (2 atoms): 5 s each on 16 vCPUs (AMD EPYC).", "HSE06 band edges of a bulk crystal in our DFT code (2 atoms): 7 s on 16 vCPUs (AMD EPYC)."]}